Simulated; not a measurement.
{"formula": "CaGe3Cl8", "space_group": "Cm", "property": "relaxed structure and formation energy", "method": {"name": "r²SCAN+rVV10", "program": "dft"}, "notes": ["A learned potential took the relaxation's first steps, and DFT finished it. No distortion of lower symmetry was looked for, except any that an order of spins or orbitals brings, so the crystal may be unstable against one.", "The hull is built from a list of measured and predicted phases of these elements, in the same method. Most of those were relaxed by a learned potential and then loosely by DFT, which in a few left the potential's cell as it was.", "A label such as Ge1 counts that element's sites, in the structure's order.", "The formation energy is relative to fcc Ca, diamond Ge and Cl₂ molecules.", "Our list of phases has no other structure of this formula, so none was compared.", "The gap of a halide in r²SCAN+rVV10 is typically 25 to 35% too narrow, by our tests."], "values": {"formation_energy_eV_per_atom": -1.324, "energy_above_hull_meV_per_atom": 100, "cohesive_energy_eV_per_atom": 3.4, "band_gap_eV": 2.45, "gap_is_direct": false, "least_direct_gap_eV": 2.49, "density_g_per_cm3": 2.53, "volume_Å3_per_atom": 29.65, "magnetic_order": "none", "dimensions_of_bonding": 3, "is_polar": true, "nearest_neighbours_Å": {"Ge–Cl": 2.26, "Ca–Cl": 2.68}, "neighbours": {"Ca": "6 Cl at 2.68 to 2.78 Å [CaCl₆ octahedron, angles 79 to 100°]", "Ge1": "4 Cl (1 at 2.31, 1 at 2.40 and 2 at 2.71 Å, the nearest two 88° apart) [GeCl₄, with angles of 88, 95, 98 and 162°; 1 more Cl at 3.18 Å]", "Ge2": "6 Cl at 2.37 to 2.99 Å [GeCl₆ octahedron, uneven bonds, angles 80 to 105°]", "Ge3": "4 Cl (1 at 2.26, 1 at 2.53 and 2 at 2.72 Å) [GeCl₄, with angles of 94, 96, 99 and 158°; 2 more Cl at 3.19 to 3.28 Å]", "Cl1 and Cl2": "1 Ge at 2.31 to 2.37 Å and 1 Ca at 2.74 to 2.76 Å", "Cl3": "2 Ge at 2.40 and 2.56 Å (109° apart)", "Cl4": "2 Ge at 2.26 and 2.87 Å (155° apart)", "Cl5": "2 Ca at 2.68 Å (174° apart) and 1 Ge at 2.99 Å", "Cl6": "3 Ge (1 at 2.53 and 2 at 2.71 Å)", "Cl7 and Cl8": "2 Ge at 2.70 to 2.72 Å and 1 Ca at 2.73 to 2.78 Å"}, "shortest_distances_of_other_pairs_Å": {"Ge–Ge": 3.96}, "lowest_mixture_of_other_formulas": [{"formula": "GeCl4", "space_group": "P2_1/c", "share_of_atoms": 0.625, "formation_energy_eV_per_atom": -1.155, "structure_is_from": "the Materials Project"}, {"formula": "CaCl2", "space_group": "Pbca", "share_of_atoms": 0.25, "formation_energy_eV_per_atom": -2.808, "structure_is_by_analogy": true}, {"formula": "Ge", "share_of_atoms": 0.125}], "energy_above_that_mixture_meV_per_atom": 100}, "structure": {"cell": {"a": 16.191, "b": 5.351, "c": 9.127, "beta": 115.84}, "sites": [["Ca", "2a", 0, 0, 0], ["Ge", "2a", 0.1026, 0, 0.5669], ["Ge", "2a", 0.3138, 0, 0.0145], ["Ge", "2a", 0.4376, 0, 0.6219], ["Cl", "2a", 0.1172, 0, 0.3261], ["Cl", "2a", 0.1547, 0, 0.9457], ["Cl", "2a", 0.2667, 0, 0.7083], ["Cl", "2a", 0.3489, 0, 0.3507], ["Cl", "2a", 0.4984, 0, 1.0152], ["Cl", "2a", 0.5865, 0, 0.5942], ["Cl", "2a", 0.8357, 0, 0.0177], ["Cl", "2a", 0.9233, 0, 0.6619]], "relaxed_in": "r²SCAN+rVV10", "before_relaxation": {"source": "a calculated one from the Alexandria database", "space_group": "Cm", "cell": {"a": 16.835, "b": 5.399, "c": 9.12, "beta": 112.83}, "sites": [["Ca", "2a", 0, 0, 0], ["Ge", "2a", 0.1028, 0, 0.5784], ["Ge", "2a", 0.3079, 0, 0.0018], ["Ge", "2a", 0.424, 0, 0.6046], ["Cl", "2a", 0.1046, 0, 0.3208], ["Cl", "2a", 0.1542, 0, 0.949], ["Cl", "2a", 0.2605, 0, 0.6935], ["Cl", "2a", 0.3445, 0, 0.3344], ["Cl", "2a", 0.4839, 0, 0.993], ["Cl", "2a", 0.5695, 0, 0.5836], ["Cl", "2a", 0.8381, 0, 0.0116], ["Cl", "2a", 0.9315, 0, 0.6631]]}}, "notes_on_the_results": {"notes": ["Through its 6 Cl, Ca shares edges with 2 Ge, and corners with 2 Ca (Ca–Cl–Ca 174°) and 4 Ge. Through its 4 Cl, Ge1 shares corners with 1 Ca and 5 Ge (Ge–Cl–Ge 98 to 162°). Through its 6 Cl, Ge2 shares edges with 2 Ca, and corners with 1 Ca and 4 Ge (Ge–Cl–Ge 109 to 165°). Through its 4 Cl, Ge3 shares corners with 2 Ca and 5 Ge (Ge–Cl–Ge 98 to 158°).", "The CaCl₂ in the mixture lies 10 meV per atom below a measured form, which is in space group Pnnm (COD 1011280).", "No moments survive from a start with parallel spins.", "The band gap is indirect, from the zone-boundary point k = (0.5, 0.5, 0) to the zone-boundary point k = (0.5, 0.5, −0.5). The least direct gap lies at a point near k = (0.01, 0.5, −0.01). Here k is in the reciprocal axes of the conventional cell."], "on_the_method": {"known_error": "On compounds with a large volume per atom in our tests, it missed measured formation enthalpies by 0.06 eV per atom and volumes by 1.7% on average. Its competing phases and elements may have used any of our builds. Put on one zero, their energies agreed within 0.13 meV per atom in nine of ten, but about one magnetic run in fifty ended in another state."}}, "run_times": {"relaxation_and_ground_state": ["The learned potential PET-MAD, first guess at the structure, which DFT may not use (12 atoms): 9 s on 4 vCPUs (AMD EPYC).", "r²SCAN+rVV10 single point (12 atoms, 36 k-points, spin-polarised): 38 s on 4 vCPUs (Intel Xeon).", "r²SCAN+rVV10 relaxation, 2 runs (12 atoms): 9 s (36 k-points, 9 steps) and 12 s (108 k-points, 2 steps) on 16 vCPUs.", "r²SCAN+rVV10 single point with band energies, 2 runs (12 atoms, 36 k-points): 18 s (bands at 38 k-points) and 19 s (bands at 87 k-points) on 16 vCPUs (Intel Xeon).", "r²SCAN+rVV10 single point with band energies (12 atoms, 36 k-points, bands at 15 k-points): 24 s on 4 vCPUs (Intel Xeon).", "Together these used 20 vCPU-minutes."]}}